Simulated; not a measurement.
{"formula": "Pd6SnSbTe", "space_group": "I4mm", "property": "Mössbauer parameters", "of": {"nucleus": "119Sn"}, "method": {"name": "r²SCAN", "program": "dft", "known_error": "In our tests its isomer shifts missed 27 measured ones by 0.12 mm/s on average, and its splittings were typically a quarter off, and too large for tin(II)."}, "notes": ["The parameters are for atoms at rest. Velocities are for the γ ray of 23.87 keV. The splitting has the sign of eQVzz, for the excited level's tabulated quadrupole moment Q of −132 mb (Stone, IAEA, INDC(NDS)-0833, 2021).", "The isomer shift is against CaSnO₃ or SnO₂, from the density at the nucleus by a straight line that is fitted to the measured shifts of 27 sites. How well it ranks similar crystals hasn't been tested.", "Spin–orbit coupling is left out, which can move the gradients at and beside Sn, Sb and Te. In our tests it moved some heavy elements' by next to nothing, and Bi's in Bi₂Se₃ by over half."], "values": {"sites": {"Sn": {"isomer_shift_mm_per_s": 1.6, "quadrupole_splitting_mm_per_s": 0.14, "Vzz_1e21_V_per_m2": -1.66, "asymmetry": 0, "Vzz_axis": "along c"}}}, "structure": {"cell": {"a": 4.026, "c": 20.844}, "sites": [["Pd", "2a", 0, 0, 0], ["Pd", "2a", 0, 0, 0.3001], ["Pd", "4b", 0, 0.5, 0.0955], ["Pd", "4b", 0, 0.5, 0.4051], ["Sn", "2a", 0, 0, 0.499], ["Sb", "2a", 0, 0, 0.1765], ["Te", "2a", 0, 0, 0.8154]], "relaxed_in": "r²SCAN", "starting_structure": "a calculated one, made by putting other elements into a structure from the Materials Project or the Crystallography Open Database and relaxing it with the learned potential PET-OMat"}, "ground_state": {"method": "r²SCAN", "program": "dft", "energy_above_hull_meV_per_atom": 32, "magnetic_order": "none"}, "notes_on_the_results": {"notes": ["By Löwdin's projections, Sn's valence shell holds 1.40 s and 2.59 p electrons, of which the p orbital along the axis of Vzz holds 0.90 electrons, and the two across it 0.85 each on average. These counts move charge from anions to cations, so they compare only between sites with like neighbours, and to about 0.03 electron. In our tests an imbalance of under 0.2 electron followed the gradient poorly. In a few test crystals an s electron was worth about +3.6 mm/s of shift, and a p electron −0.4."]}, "run_times": {"this_property": ["r²SCAN single point with electric field gradients (9 atoms, 2,304 k-points): 38 s on 16 vCPUs (Intel Xeon).", "r²SCAN single point with electric field gradients (9 atoms, 1,152 k-points): 75 s on 4 vCPUs (Intel Xeon).", "r²SCAN single point (9 atoms, 576 k-points): 76 s on 4 vCPUs (Intel Xeon).", "Together these used 20 vCPU-minutes."]}}